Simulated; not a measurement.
{"series": "adsorption of a growth species, as the face changes (reaction: AlCH₃(g) → AlCH₃*; crystal: AlN; cover: none)", "what_changes": "the face", "about": "These values are gathered from the members' own records, and the series may have further members that aren't given here. A pair of members is compared in the methods that have both. The methods disagree on it if two put it in opposite orders, each by more than any stated margin, and it's otherwise too close to tell if one is within that margin. Signs are counted likewise. A percentage is null where the mean size is within the margin. Agreement between methods doesn't show that they're right.", "quantities": [{"quantity": "the adsorption energy, in eV", "methods_and_checks": ["Plane-wave PAW DFT on slabs in the DFT code, with no zero-point terms. A learned potential proposed the structures, r²SCAN+rVV10 converged them, and any other method is a single point on those. This sort of step hasn't been checked against measurements. Where 17 of our saddles' energies from the gas were set against experiments, mostly for small molecules on silicon and metals, r²SCAN+rVV10 was off by 0.38 eV on average (70% of their mean size), and too low in 16. On the same structures the error was 0.30 eV (55%) in rev-vdW-DF2, 0.28 eV (51%) in RPBE. RPBE has no dispersion term, so can put a state that dispersion binds, as it does a large adsorbed molecule, far too high. The methods' agreement is therefore also counted without it."], "members": [{"member": "(000-1)-2×2 with metal adatoms", "r²SCAN+rVV10": -4.32, "HSE06-D3(BJ)": -4.39, "rev-vdW-DF2": -3.72, "RPBE": -3.35}, {"member": "(0001)-2×2 with metal adatoms", "r²SCAN+rVV10": -3.08, "HSE06-D3(BJ)": -3.21, "rev-vdW-DF2": -2.75, "RPBE": -2.43}, {"member": "(10-10)", "r²SCAN+rVV10": -3.13, "HSE06-D3(BJ)": -3.16, "rev-vdW-DF2": -2.75, "RPBE": -2.36, "ωB97M-V": -2.67}], "agreement": {"margin": 0.03, "all methods but RPBE": {"on_each_member's_sign": {"agree": 3, "disagree": 0}, "on_each_pair's_order": {"agree": 2, "disagree": 1}}, "all methods": {"on_each_member's_sign": {"agree": 3, "disagree": 0}, "on_each_pair's_order": {"agree": 2, "disagree": 1}}, "HSE06-D3(BJ) against r²SCAN+rVV10": {"on_each_member's_sign": {"agree": 3, "disagree": 0}, "on_each_pair's_order": {"agree": 2, "disagree": 1}, "mean_difference": -0.0767, "mean_absolute_difference_as_percent_of_the_mean_size": 2.2, "mean_absolute_difference_in_changes_between_members_as_percent_of_their_mean_size": 8.1}, "rev-vdW-DF2 against r²SCAN+rVV10": {"on_each_member's_sign": {"agree": 3, "disagree": 0}, "on_each_pair's_order": {"agree": 2, "disagree": 0, "too_close_to_tell": 1}, "mean_difference": 0.437, "mean_absolute_difference_as_percent_of_the_mean_size": 12.4, "mean_absolute_difference_in_changes_between_members_as_percent_of_their_mean_size": 21.8}, "RPBE against r²SCAN+rVV10": {"on_each_member's_sign": {"agree": 3, "disagree": 0}, "on_each_pair's_order": {"agree": 2, "disagree": 1}, "mean_difference": 0.797, "mean_absolute_difference_as_percent_of_the_mean_size": 22.7, "mean_absolute_difference_in_changes_between_members_as_percent_of_their_mean_size": 25.8}}}]}